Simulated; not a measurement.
{"formula": "TiV14Cr", "space_group": "Cmmm", "property": "Bader charges", "method": {"name": "r²SCAN, with Bader's analysis of the density", "program": "our DFT code", "known_error": "In our tests on over 100 crystals, our DFT code's and VASP's mean charges of an element differed by 0.01 e in the median, and by about 0.3 e at most, in perchlorates, where our DFT code's match a calculation with all the electrons."}, "notes": ["Sites are numbered by element in the order of the structure's list, and are given only where an element's atoms differ by 0.05 e or more.", "A Bader charge is not an oxidation state: in a salt it's usually smaller, and in an alloy it also counts how the atoms share the space.", "Our own script averages the atoms' charges, and gives any maximum of the density on a bond between two like atoms of a non-metal or metalloid to those atoms.", "Electrons between the atoms, as in an electride, count as an atom's unless the density has a maximum there.", "The remaining notes are on the crystal's structure and ground state.", "r²SCAN puts the magnetic metals Cr, Fe and Co too low in energy beside many of their compounds, so one that has been made can seem unstable, most of all where that element is among its competing phases.", "r²SCAN can give a metal moments that are too large, or that the real one lacks, and can choose the wrong order."], "structure": {"cell": {"a": 6.015, "b": 8.464, "c": 8.496}, "sites": [["Ti", "2a", 0, 0, 0], ["V", "2c", 0.5, 0, 0.5], ["V", "2d", 0, 0, 0.5], ["V", "4e", 0.25, 0.25, 0], ["V", "4f", 0.25, 0.25, 0.5], ["V", "8n", 0, 0.2475, 0.2535], ["V", "8o", 0.2581, 0, 0.2576], ["Cr", "2b", 0.5, 0, 0]], "relaxed_in": "r²SCAN", "starting_structure": "a calculated one from the Alexandria database"}, "values": {"mean_charges_e": {"Ti": 0.82, "V": -0.01, "Cr": -0.68}, "charges_of_unlike_sites_e": {"V1": 0.0, "V2": 0.02, "V3": -0.03, "V4": 0.03, "V5": -0.02, "V6": -0.01}, "mean_basin_volumes_Å3": {"Ti": 11.3, "V": 13.5, "Cr": 15.8}}, "ground_state": {"method": "r²SCAN", "program": "our DFT code", "energy_above_hull_meV_per_atom": 29, "magnetic_order": "ferrimagnetic"}, "run_times": {"this_property": ["Our DFT code, r²SCAN single point with Bader charges (16 atoms, 968 k-points, spin-polarised): 3.5 min on 16 vCPUs (AMD EPYC)."]}}